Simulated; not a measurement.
{"formula": "Fr2SeCl6", "space_group": "Fm-3m", "property": "relaxed structure and formation energy", "method": {"name": "r²SCAN+rVV10", "program": "dft", "known_error": "On compounds with a large volume per atom in our tests, it missed measured formation enthalpies by 0.06 eV per atom and volumes by 1.7% on average."}, "notes": ["A learned potential took the relaxation's first steps, and DFT finished it. No distortion of lower symmetry was looked for, except any that an order of spins or orbitals brings, so the crystal may be unstable against one.", "The values with spin–orbit coupling rest on a further run, with no atom moved. All the others leave it out.", "The hull is built from a list of measured and predicted phases of these elements, in the same method. Most of those were relaxed by a learned potential and then loosely by DFT, which in a few left the potential's cell as it was.", "Our list of phases has no other structure of this formula, so none was compared.", "Nearly all the compounds of Fr from which the hull is built are copies of like elements' compounds, so a missing competing phase is likelier than usual.", "Francium has no stable isotope, so this crystal is radioactive.", "The gap of a halide in r²SCAN+rVV10 is typically 25 to 35% too narrow, by our tests."], "structure": {"cell": {"a": 10.36}, "sites": [["Fr", "8c", 0.25, 0.25, 0.25], ["Se", "4a", 0, 0, 0], ["Cl", "24e", 0.2341, 0, 0]], "relaxed_in": "r²SCAN+rVV10", "before_relaxation": {"source": "a guess, made by putting other elements into another crystal's structure, with its cell estimated from like compounds, by learned potentials and a fit to DFT's volumes", "space_group": "Fm-3m", "cell": {"a": 10.498}, "sites": [["Fr", "8c", 0.25, 0.25, 0.25], ["Se", "4a", 0, 0, 0], ["Cl", "24e", 0.2334, 0, 0]]}}, "values": {"formation_energy_eV_per_atom": -1.417, "energy_above_hull_meV_per_atom": 0, "band_gap_eV": 2.78, "gap_is_direct": false, "least_direct_gap_eV": 2.96, "density_g_per_cm3": 4.41, "volume_Å3_per_atom": 30.89, "magnetic_order": "none", "formation_energy_with_spin_orbit_eV_per_atom": -1.416, "band_gap_with_spin_orbit_eV": 2.75, "least_direct_gap_with_spin_orbit_eV": 2.94, "dimensions_of_bonding": 3, "is_polar": false, "nearest_neighbours_Å": {"Se–Cl": 2.43, "Fr–Cl": 3.67}, "neighbours": {"Fr": "12 Cl at 3.67 Å [FrCl₁₂ cuboctahedron]", "Se": "6 Cl at 2.43 Å [SeCl₆ octahedron]", "Cl": "1 Se at 2.43 Å and 4 Fr at 3.67 Å"}, "lowest_mixture_of_other_formulas": [{"formula": "SeCl4", "space_group": "C2/c", "share_of_atoms": 0.556, "formation_energy_eV_per_atom": -0.523, "structure_is_from": "the Materials Project"}, {"formula": "FrCl", "space_group": "Pm-3m", "share_of_atoms": 0.444, "formation_energy_eV_per_atom": -2.266, "structure_is_by_analogy": true}], "energy_above_that_mixture_meV_per_atom": -120}, "notes_on_the_results": {"notes": ["The formation energy is relative to bcc Fr (a calculated form, as the solid has never been made), trigonal Se and Cl₂ molecules.", "The relaxed crystal is itself among the listed phases, one built by analogy with a form of Cs₂SeCl₆.", "No moments survive from a start with parallel spins.", "The band gap is indirect, from W to L. The least direct gap lies at L."]}, "run_times": {"relaxation_and_ground_state": ["The learned potential PET-MAD, first guess at the structure, which DFT may not use (9 atoms): 13 s on 4 vCPUs (Intel Xeon).", "r²SCAN+rVV10 single point, 3 runs (9 atoms): from 26 s (5×5×5 k-mesh) to 61 s (4×4×4 k-mesh, spin-polarised) on 4 vCPUs (Intel Xeon), summing to 1.9 min.", "r²SCAN+rVV10 relaxation (9 atoms, 4×4×4 k-mesh, 4 steps): 72 s on 4 vCPUs (Intel Xeon).", "r²SCAN+rVV10 single point with band energies, 2 runs (9 atoms, 4×4×4 k-mesh): 24 s (bands at 13 k-points) and 29 s (bands at 22 k-points) on 4 vCPUs (Intel Xeon).", "r²SCAN+rVV10+SOC single point with band energies (9 atoms, 3×3×3 k-mesh, bands at 10 k-points): 38 s on 16 vCPUs (Intel Xeon).", "Together these used 27 vCPU-minutes."]}}